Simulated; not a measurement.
{"formula": "BaTiO3", "space_group": "P4mm", "property": "the band gap in LAK, TASK, mTASK or HLE17, semilocal stand-ins for a hybrid", "method": {"name": "a meta-GGA made for gaps, starting from the crystal as relaxed in r²SCAN", "program": "VASP 6.6.1", "settings": {"functional": "mTASK"}, "run_in": "mTASK", "in_general": "Each meta-GGA is self-consistent on the ground state's structure and magnetic order, without spin–orbit coupling. In our tests against measured gaps, mean errors for s–p semiconductors and wide-gap insulators were: TASK +0.1 and −0.5 eV, mTASK +0.4 and +0.5, LAK −0.2 and −2.4, HLE17 −0.3 and −1.7, and r²SCAN −0.6 and −2.5. All were low for oxides with empty d shells, and TASK averaged −0.7 in oxides and fluorides. VASP gives the levels, and our own scripts find the band edges. Any check in GPAW calls Libxc through a wrapper of our own for LAK and HLE17, and makes some of its PAW files afresh."}, "structure": {"cell": {"a": 3.972, "c": 4.113}, "sites": [["Ba", "1a", 0, 0, 0], ["Ti", "1b", 0.5, 0.5, 0.4819], ["O", "1b", 0.5, 0.5, 0.0391], ["O", "2c", 0.5, 0, 0.5221]], "relaxed_in": "r²SCAN", "starting_structure": "a measured one from the Crystallography Open Database"}, "values": {"band_gap_in_mTASK_in_eV": 2.85, "excess_of_the_least_direct_gap_over_the_band_gap_in_mTASK_in_eV": 0.45}, "notes_on_the_results": {"notes": ["Band gap in mTASK, by VASP, on the structure that r²SCAN gave: 2.85 eV, indirect, from A to Γ. The least direct gap is 3.30 eV, at Γ.", "Band gap in r²SCAN itself, by our DFT code in the ground state: 2.23 eV, indirect, from A to Γ."]}, "run_times": {"this_calculation": ["VASP, mTASK ground state and band-edge search (5 atoms, 128 k-points): 39 s on 16 vCPUs (AMD EPYC)."]}}